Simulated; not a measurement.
{"formula": "Ge(PO4)F", "space_group": "Pnma", "property": "spin–orbit splittings at the band edges", "method": {"name": "r²SCAN with spin–orbit coupling", "program": "dft", "known_error": "In our tests on 11 semiconductors with no atom heavier than tellurium, r²SCAN's split-off energies were typically 5% under the measured ones (in Carrier and Wei, arXiv:cond-mat/0403409), while its gaps are usually too narrow, and its spin splittings have had only one test against measurement (Sakano et al., arXiv:1205.3005)."}, "notes": ["The bands, and so the gap, were made self-consistent with spin–orbit coupling, with no atom moved.", "The crystal has an inversion, which with time reversal keeps every level twofold, so no band's spins are split.", "The remaining notes are on the crystal's structure and ground state.", "The gap in r²SCAN is typically 20 to 30% too narrow, by our tests."], "values": {"r²SCAN_gap_without_the_coupling_eV": 4.23, "r²SCAN_gap_with_the_coupling_eV": 4.23, "valence_top_at": "Γ", "conduction_bottom_at": "Γ", "valence_spin_splitting_meV": 0, "valence_spin_splitting_coefficient_α_eV_Å": 0, "conduction_spin_splitting_meV": 0, "conduction_spin_splitting_coefficient_α_eV_Å": 0}, "structure": {"cell": {"a": 7.194, "b": 6.029, "c": 7.07}, "sites": [["Ge", "4c", 0.127, 0.25, 0.2471], ["P", "4c", 0.3718, 0.25, 0.6191], ["O", "4c", 0.0514, 0.25, 0.9986], ["O", "4c", 0.1985, 0.25, 0.4945], ["O", "8d", 0.13, 0.5514, 0.2538], ["F", "4c", 0.3785, 0.25, 0.1622]], "relaxed_in": "r²SCAN", "starting_structure": "a guess, made by putting other elements into another crystal's structure, and relaxing or resizing it with learned potentials"}, "ground_state": {"method": "r²SCAN", "program": "dft", "energy_above_hull_meV_per_atom": 0, "magnetic_order": "none"}, "notes_on_the_results": {"notes": ["Without the coupling, neither edge is a threefold level that lies clear of the other bands, so no split-off energy is given."]}, "run_times": {"this_property": ["r²SCAN+SOC single point with band energies (28 atoms, 36 k-points, with a search for the band edges over many further k-points): 18 s on 16 vCPUs (AMD EPYC)."]}}